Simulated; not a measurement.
{"formula": "Tl2RuCl6", "space_group": "I4/mmm", "property": "refractive index and optical absorption", "method": {"name": "r²SCAN+rVV10 by independent particles, moved to HSE06's gap, without excitons, local fields, phonons or spin–orbit coupling", "program": "dft", "known_error": "We have no test on magnets, and in our tests on 54 other crystals with direct gaps over 1.2 eV, it missed the refractive index measured below the gap by 3% on average."}, "notes": ["Spin–orbit coupling, which is left out, may change the gap and this spectrum.", "The onsets share the error of HSE06's gap. In our one test on a magnet of a 4d or 5d metal HSE06's gap was about 2 eV wider than the measured one, and in 44 magnetic insulators of 3d metals it missed by 0.7 eV on average.", "The remaining notes are on the crystal's structure and ground state.", "Without a U, the gap in r²SCAN+rVV10 of a compound with moments on an open d shell can be several times too narrow.", "The magnetic orders were compared without spin–orbit coupling, which is strong on Ru, and can change which is lowest.", "r²SCAN+rVV10 can choose the wrong magnetic order, or give one to a crystal that really has none."], "caution": "Some of these results are doubtful; see the notes after them.", "structure": {"cell": {"a": 6.977, "c": 9.277}, "sites": [["Tl", "4d", 0, 0.5, 0.25], ["Ru", "2a", 0, 0, 0], ["Cl", "4e", 0, 0, 0.2476], ["Cl", "8h", 0.2378, 0.2378, 0]], "relaxed_in": "r²SCAN+rVV10", "starting_structure": "a calculated one, made by putting other elements into a structure from the Materials Project or the Crystallography Open Database and relaxing it with the learned potential PET-OMat"}, "values": {"refractive_index_at_long_wavelengths": 2.25, "electronic_permittivity": 5.07, "refractive_index_at_589_nm": 2.54, "refractive_index_at_589_nm_by_polarisation": {"across c": 2.46, "along c": 2.69}, "birefringence_at_long_wavelengths": 0.116, "birefringence_at_589_nm": 0.225, "abbe_number": null, "onset_of_direct_absorption_at_1_per_μm_eV": 1.58, "onset_above_band_gap_eV": 0.09, "onset_of_direct_absorption_at_10_per_μm_eV": 2.62, "direct_absorption_at_589_nm_per_μm": 0.39, "efficiency_of_an_ideal_solar_cell_0.5_μm_thick_by_direct_absorption_percent": 17.9}, "ground_state": {"method": "r²SCAN+rVV10", "program": "dft", "energy_above_hull_meV_per_atom": 0, "magnetic_order": "antiferromagnetic"}, "notes_on_the_results": {"notes": ["Every transition is moved up by 1.13 eV, which makes the least direct gap 1.55 eV, as in HSE06. The band gap in HSE06 is 1.48 eV, and without phonons nothing is absorbed between the two.", "The transition across r²SCAN+rVV10's least direct gap is forbidden or nearly so: its Kane energy 2|p|²/m is under 0.01 eV. The first transition at that point whose mean Kane energy is 1 eV or more lies 1.79 eV higher.", "The polarisations' onsets lie close together: their spread, from where one reaches 1 per μm to where all do, is 0.04 eV.", "Up to 9 eV, the mean ε₂, smoothed by 0.1 eV, has 5 peaks, of which the lowest in energy and the most prominent are 0.52 at 1.7 eV, 3.4 at 2.9 eV, 3.9 at 3.3 eV and 7.7 at 7.0 eV.", "Light of 589 nm lies above the direct gap, so the index there is the real part of a complex one, which we haven't tested and which can change fast with the wavelength. The mean index rises by 0.4422 from 656 to 486 nm, for an Abbe number of 3.5, which doesn't count, since the crystal absorbs at or near those wavelengths.", "Sunlight (AM1.5G) offers 29.5 mA/cm² above the band gap of 1.48 eV, of which a film 500 nm thick on a mirror, with no reflection at its front, absorbs 16.6 by direct transitions. With only the radiative loss of a perfect absorber with that gap, a film's efficiency would be 17.9%. That is as uncertain as the absorption near the edge.", "The shift exceeds the gap that it corrects, so the strength of the absorption near the edge is uncertain. Where that absorption is strong, the index is uncertain too, even at long wavelengths. In a magnet one shift for all transitions is crude, and those within an ion's own shell, which colour many such crystals, are missing. With Tl, spin–orbit coupling could lower the edge by anything from almost nothing to about 1.2 eV, and no value from this spectrum is corrected for that. If p, d or f levels of Tl form a band edge, spin–orbit coupling mixes them, which can brighten a weak or forbidden transition, though not one that parity forbids.", "The remaining notes are on the crystal's structure and ground state.", "The crystal's relaxation began in space group Fm-3m with 9 atoms in the primitive cell, and didn't keep that symmetry.", "Against the structure on which the magnetic orders were first compared, the lowest one's relaxation strains the crystal by up to 3.7% and shifts atoms by up to 0.06 Å."]}, "run_times": {"this_property": ["HSE06 single point with band energies (18 atoms, 3×3×3 k-mesh, bands at 5 k-points, spin-polarised): 49 s on 16 vCPUs (AMD EPYC).", "r²SCAN+rVV10 single point with independent-particle optics (18 atoms, 96 k-points, 48-point k-mesh for the optics, 177 bands, k·p interpolation between the k-points, spin-polarised): 1.8 min on 16 vCPUs (Intel Xeon).", "r²SCAN+rVV10 single point with independent-particle optics (18 atoms, 96 k-points, 1 k-point for the optics, 33 empty bands, spin-polarised): 31 s on 16 vCPUs (Intel Xeon).", "Together these used 50 vCPU-minutes."]}}